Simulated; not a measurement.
{"formula": "Zr4MnNiAs2", "space_group": "Pm", "property": "relaxed structure and formation energy", "method": {"name": "r²SCAN", "program": "dft", "known_error": "On magnetic metals in our tests, it missed measured formation enthalpies by 0.08 eV per atom and volumes by 2% on average. Its competing phases and elements may have used any of our builds. Put on one zero, their energies agreed within 0.13 meV per atom in nine of ten, but about one magnetic run in fifty ended in another state."}, "notes": ["A learned potential took the relaxation's first steps, and DFT finished it. No distortion of lower symmetry was looked for, except any that an order of spins or orbitals brings, so the crystal may be unstable against one.", "The hull is built from a list of measured and predicted phases of these elements, in the same method. Most of those were relaxed by a learned potential and then loosely by DFT, which in a few left the potential's cell as it was.", "In our tests the cohesive energies of 22 transition metals missed by 0.4 eV per atom on average, and a compound carries its elements' errors in proportion.", "The states at the Fermi level are averaged over about 0.1 eV.", "A label such as Zr1 counts that element's sites, in the structure's order.", "Our list of phases has no other structure of this formula, so none was compared.", "r²SCAN can give a metal moments that are too large, or that the real one lacks, and can choose the wrong order."], "structure": {"cell": {"a": 5.4, "b": 3.739, "c": 7.675, "beta": 110.25}, "sites": [["Zr", "1a", 0, 0, 0], ["Zr", "1a", 0.4798, 0, 0.477], ["Zr", "1b", 0.0667, 0.5, 0.6345], ["Zr", "1b", 0.5529, 0.5, 0.1341], ["Mn", "1a", 0.409, 0, 0.8539], ["Ni", "1b", 0.1372, 0.5, 0.2703], ["As", "1a", 0.914, 0, 0.3503], ["As", "1b", 0.6443, 0.5, 0.7677]], "relaxed_in": "r²SCAN", "before_relaxation": {"source": "a calculated one from the Open Quantum Materials Database", "space_group": "Pm", "cell": {"a": 5.41, "b": 3.746, "c": 7.623, "beta": 110.39}, "sites": [["Zr", "1a", 0, 0, 0], ["Zr", "1a", 0.4762, 0, 0.4827], ["Zr", "1b", 0.0668, 0.5, 0.6478], ["Zr", "1b", 0.5421, 0.5, 0.1297], ["Mn", "1a", 0.4014, 0, 0.8584], ["Ni", "1b", 0.1331, 0.5, 0.2757], ["As", "1a", 0.9086, 0, 0.3548], ["As", "1b", 0.6393, 0.5, 0.7744]]}}, "values": {"formation_energy_eV_per_atom": -0.808, "energy_above_hull_meV_per_atom": 66, "cohesive_energy_eV_per_atom": 5.36, "band_gap_eV": 0.0, "states_at_fermi_level_per_eV_per_atom": 0.5, "unenhanced_sommerfeld_coefficient_mJ_per_K2_per_mol_of_atoms": 1.18, "density_g_per_cm3": 7.18, "volume_Å3_per_atom": 18.17, "magnetic_order": "antiferromagnetic", "kind_of_order_is_decided_in_this_method": true, "net_moment_μB_per_formula_unit": 0.0, "dimensions_of_bonding": 3, "is_polar": true, "nearest_neighbours_Å": {"Ni–As": 2.42, "Mn–As": 2.48, "Zr–Ni": 2.7, "Zr–Mn": 2.75}, "neighbours": {"Zr1": "2 Ni at 2.70 Å, 2 Mn at 2.80 and 2.99 Å, 3 As (2 at 2.83 and 1 at 2.88 Å) and 9 Zr at 3.37 to 3.74 Å", "Zr2": "2 Ni at 2.72 Å, 4 As (2 at 2.81, 1 at 2.83 and 1 at 2.87 Å), 1 Mn at 3.05 Å and 9 Zr at 3.36 to 3.74 Å", "Zr3": "2 Mn at 2.76 Å, 4 As (2 at 2.77, 1 at 2.80 and 1 at 2.93 Å), 1 Ni at 2.95 Å and 10 Zr at 3.44 to 3.88 Å", "Zr4": "2 Mn at 2.75 Å, 2 Ni at 2.78 and 2.96 Å, 3 As (2 at 2.79 and 1 at 3.02 Å) and 10 Zr at 3.36 to 3.88 Å", "Mn": "2 As at 2.48 Å (98° apart) and 7 Zr at 2.75 to 3.05 Å", "Ni": "2 As at 2.42 Å (101° apart) and 7 Zr at 2.70 to 2.96 Å", "As1": "2 Ni at 2.42 Å (101° apart) and 7 Zr at 2.77 to 2.88 Å", "As2": "2 Mn at 2.48 Å (98° apart) and 7 Zr at 2.80 to 3.02 Å"}, "shortest_distances_of_other_pairs_Å": {"Mn–Mn": 3.74, "Ni–Ni": 3.74}, "lowest_mixture_of_other_formulas": [{"formula": "Zr2NiAs", "space_group": "P2_1/m", "share_of_atoms": 0.5, "formation_energy_eV_per_atom": -0.933, "structure_is_by_analogy": true}, {"formula": "Zr3As2", "space_group": "Pnma", "share_of_atoms": 0.312, "formation_energy_eV_per_atom": -1.201, "structure_is_from": "the Materials Project"}, {"formula": "ZrMn2", "space_group": "P6_3/mmc", "share_of_atoms": 0.188, "formation_energy_eV_per_atom": -0.171, "structure_is_from": "the Materials Project"}], "energy_above_that_mixture_meV_per_atom": 66}, "notes_on_the_results": {"notes": ["Through their 3 As, Zr1 and Zr4 each share edges with 3 Zr, and corners with 12 Zr (Zr–As–Zr 73 to 154°). Through their 4 As, Zr2 and Zr3 each share edges with 5 Zr, and corners with 14 Zr (Zr–As–Zr 73 to 154°). That count leaves out Mn and Ni.", "The formation energy is relative to ω-Zr (lower in r²SCAN than its usual form), antiferromagnetic δ-Mn (lower in r²SCAN than its usual form), ferromagnetic fcc Ni and black As (not its usual form)."]}, "run_times": {"relaxation_and_ground_state": ["The learned potential PET-OMat, first guess at the structure, which DFT may not use (8 atoms): 10 s on 4 vCPUs (AMD EPYC).", "r²SCAN single point, 5 runs (8 atoms, spin-polarised): from 18 s (72 k-points) to 35 s (240 k-points, light settings) on 4 vCPUs (AMD EPYC), summing to 2.5 min.", "r²SCAN single point, 15 runs (spin-polarised): from 14 s (8 atoms, 270 k-points, light settings) to 52 s (32 atoms, 60 k-points, light settings) on 16 vCPUs (AMD EPYC), summing to 8.2 min.", "r²SCAN relaxation, 2 runs (spin-polarised): 35 s (16 atoms, 140 k-points, 5 steps) and 41 s (8 atoms, 270 k-points, 7 steps) on 16 vCPUs (AMD EPYC).", "r²SCAN single point with band energies (16 atoms, 330 k-points, bands at 232 k-points, spin-polarised): 2.8 min on 16 vCPUs (AMD EPYC).", "Together these used 3.4 vCPU-hours."]}}